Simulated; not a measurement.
{"formula": "Sc8P3Te4Se", "space_group": "R-3m", "property": "Bader charges", "method": {"name": "r²SCAN, with Bader's analysis of the density", "program": "our DFT code", "known_error": "In our tests on over 100 crystals, our DFT code's and VASP's mean charges of an element differed by 0.01 e in the median, and by about 0.3 e at most, in perchlorates, where our DFT code's match a calculation with all the electrons."}, "notes": ["A Bader charge is not an oxidation state: in a salt it's usually smaller, and in an alloy it also counts how the atoms share the space.", "Our own script averages the atoms' charges, and gives any maximum of the density on a bond between two like atoms of a non-metal or metalloid to those atoms.", "Electrons between the atoms, as in an electride, count as an atom's unless the density has a maximum there.", "The values leave out spin–orbit coupling."], "structure": {"cell": {"a": 7.846, "c": 19.949}, "sites": [["Sc", "6c", 0, 0, 0.2351], ["Sc", "18h", 0.1598, 0.8402, 0.0975], ["P", "9d", 0.5, 0, 0.5], ["Te", "3a", 0, 0, 0], ["Te", "9e", 0.5, 0, 0], ["Se", "3b", 0, 0, 0.5]], "relaxed_in": "r²SCAN", "starting_structure": "a calculated one from the Alexandria database"}, "values": {"mean_charges_e": {"Sc": 1.61, "P": -2.03, "Te": -1.31, "Se": -1.53}, "mean_basin_volumes_Å3": {"Sc": 11.6, "P": 29.0, "Te": 36.3, "Se": 29.5}}, "ground_state": {"method": "r²SCAN", "program": "our DFT code", "energy_above_hull_meV_per_atom": 27, "magnetic_order": "none"}, "run_times": {"this_property": ["Our DFT code, r²SCAN single point with Bader charges (16 atoms, 700 k-points): 21 s on 16 vCPUs (AMD EPYC)."]}}